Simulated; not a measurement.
{"formula": "CrPd2Pt", "space_group": "P4/mmm", "property": "magnetic moments under pressure", "method": {"name": "r²SCAN, from cells of slightly less and more volume with the shape and atoms relaxed, at 0 K", "program": "dft", "known_error": "In our tests of r²SCAN on three strongly magnetic metals, the net moment's fall with pressure was within 12% of the measured one in two of them, but three times too small in YFe₂, and in 29 crystals whose d ln m/d ln V was 1 or more, another meta-GGA found no magnetic order in half, and typically differed by a factor of two in the rest."}, "notes": ["The values leave out spin–orbit coupling.", "The remaining notes are on the crystal's structure and ground state.", "r²SCAN puts the magnetic metals Cr, Fe and Co too low in energy beside many of their compounds, so one that has been made can seem unstable, most of all where that element is among its competing phases.", "r²SCAN can give a metal moments that are too large, or that the real one lacks, and can choose the wrong order."], "structure": {"cell": {"a": 3.898, "c": 3.894}, "sites": [["Cr", "1a", 0, 0, 0], ["Pd", "2e", 0, 0.5, 0.5], ["Pt", "1c", 0.5, 0.5, 0]], "relaxed_in": "r²SCAN", "starting_structure": "a calculated one from the Alexandria database"}, "values": {"log_moment_slope_with_log_volume": 0.62, "hydrostatic_bulk_modulus_GPa": 187}, "ground_state": {"method": "r²SCAN", "program": "dft", "energy_above_hull_meV_per_atom": 12, "magnetic_order": "antiferromagnetic"}, "notes_on_the_results": {"notes": ["With 2% less and more volume (steps of 0.02 in ln V), and the shape and atoms relaxed, in the same magnetic order, the pressure changes by +3.94 and −3.54 GPa, which is a bulk modulus of 187 GPa. Each 1% of volume changes a by 0.34% and c by 0.32%.", "The integral of the spin density's size, which is 0.97 μB per atom, changes by −1.26% when squeezed and by +1.21% when stretched, so d ln m/d ln V is 0.62."]}, "run_times": {"this_property": ["r²SCAN relaxation in a fixed cell, 5 runs (8 atoms, 9×9×9 k-mesh, spin-polarised, 1 step): 6 to 27 s each on 16 vCPUs, summing to 62 s."]}}